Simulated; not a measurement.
{"formula": "MgCdZn2S4", "space_group": "I-42m", "property": "band gap under pressure", "method": {"name": "r²SCAN, from cells of slightly less and more volume with the shape and atoms relaxed, at 0 K", "program": "dft", "known_error": "In our tests of r²SCAN on nine mostly stiff crystals without moments, the gap's dE/d ln V was on average 1.0 eV from the measured one and its dE/dP 7 meV per GPa, though a soft crystal's error per GPa can be many times that."}, "notes": ["The remaining notes are on the crystal's structure and ground state.", "The gap in r²SCAN is typically 20 to 30% too narrow, by our tests."], "values": {"gap_slope_with_pressure_meV_per_GPa": 57.1, "gap_slope_with_log_volume_eV": -3.9, "least_direct_gap_slope_with_log_volume_eV": -3.9, "hydrostatic_bulk_modulus_GPa": 68.3}, "structure": {"cell": {"a": 5.55, "c": 11.262}, "sites": [["Mg", "2a", 0, 0, 0], ["Cd", "2b", 0, 0, 0.5], ["Zn", "4d", 0, 0.5, 0.25], ["S", "8i", 0.2425, 0.2425, 0.1347]], "relaxed_in": "r²SCAN", "starting_structure": "a calculated one from the Alexandria database"}, "ground_state": {"method": "r²SCAN", "program": "dft", "energy_above_hull_meV_per_atom": 25, "band_gap_eV": 2.61, "magnetic_order": "none"}, "notes_on_the_results": {"notes": ["With 2% less and more volume (steps of 0.02 in ln V), and the shape and atoms relaxed, the pressure changes by +1.42 and −1.31 GPa, which is a bulk modulus of 68.3 GPa. Each 1% of volume changes a by 0.36% and c by 0.28%.", "The r²SCAN gap changes by +78 meV when squeezed and by −78 meV when stretched, so dE/d ln V is −3.90 eV and dE/dP is 57.1 meV per GPa.", "The gap stays direct, so the least direct gap has nearly the same slope."]}, "run_times": {"this_property": ["r²SCAN relaxation in a fixed cell, 5 runs (8 atoms, 245 k-points): from 7 s (1 step) to 18 s (2 steps) on 4 vCPUs (AMD EPYC), summing to 70 s.", "r²SCAN single point with band energies, 3 runs (8 atoms, 75 k-points, bands at 40 k-points): 6 to 10 s each on 4 vCPUs (AMD EPYC), summing to 25 s.", "Together these used 6.3 vCPU-minutes."]}}